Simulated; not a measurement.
{"series": "WOCl4* + SiH3* → WOCl3* + SiH3Cl*, on the clean faces of conductors", "what_changes": "the face", "about": "These values are gathered from the members' own records, and the series may have further members that aren't given here. A pair of members is compared in the methods that have both. The methods disagree on it if two put it in opposite orders, each by more than any stated margin, and it's otherwise too close to tell if one is within that margin. Signs are counted likewise. A percentage is null where the mean size is within the margin. Agreement between methods doesn't show that they're right.", "quantities": [{"quantity": "the reaction's energy, in eV", "methods_and_checks": ["Plane-wave PAW DFT. rev-vdW-DF2 made the structures and vibrations, from starts that learned potentials proposed, and r²SCAN+rVV10, optB88-vdW and RPBE are single points on those structures. optB88-vdW is close kin to rev-vdW-DF2, so their agreement shows little, and RPBE has no dispersion, so it binds large fragments too weakly. A star marks what is adsorbed. Each fragment is alone in its cell on a clean face, where a film that grows is crowded and rough. Energies are electronic, with no zero-point energy unless they say so. Against 9 binding energies of H, O and small molecules on Ru, Rh and Ir, derived from measurements, the mean absolute error was 0.33 eV (29% of the mean size) in rev-vdW-DF2, 0.49 (43%) in r²SCAN+rVV10, 0.33 (29%) in optB88-vdW and 0.29 (25%) in RPBE. In rev-vdW-DF2, all of them were too strong. RPBE's error is mostly that of NH₃ and two alkanes, which it binds too weakly or not at all. In rev-vdW-DF2, 7 differences between them of over 0.2 eV (0.61 on average) were 25% off, and 100% had the right sign. So rev-vdW-DF2 missed our pass mark (0.2 eV and 25%, with differences under 50% off and 85% right in sign). Trends between faces are barely tested. No measured case had a halogen, a precursor or a large ligand, or was on Mo or a compound. In all 26 whole reactions that were checked against tabulated enthalpies (of metal halides, carbonyls and RuO₄), all four methods put the way from the gaseous precursor to the film too far uphill, by a mean 1.6 to 1.9 eV a molecule (47% to 57% of the mean size). Their spread doesn't show this error, and how it's shared among the steps is unknown."], "members": [{"member": "W(110)", "rev-vdW-DF2": -0.41, "r²SCAN+rVV10": -0.42, "optB88-vdW": -0.41, "RPBE": -0.85}, {"member": "tetragonal WSi₂(112)", "note": "SiH3Cl* is taken as it lands from the gas, with no full bond from its Si to the slab. A form with one may be much lower, and may be the one in which it lands on another face. WOCl3* moves an atom of the slab by 1.48 Å, so it doesn't simply lie on the face as that was cut.", "rev-vdW-DF2": 0.08, "r²SCAN+rVV10": 0.03, "optB88-vdW": 0.17, "RPBE": 0.26}], "agreement": {"margin": 0.05, "all methods but RPBE": {"on_each_member's_sign": {"agree": 1, "disagree": 0, "too_close_to_tell": 1}, "on_each_pair's_order": {"agree": 1, "disagree": 0}}, "all methods": {"on_each_member's_sign": {"agree": 1, "disagree": 0, "too_close_to_tell": 1}, "on_each_pair's_order": {"agree": 1, "disagree": 0}}, "r²SCAN+rVV10 against rev-vdW-DF2": {"on_each_member's_sign": {"agree": 1, "disagree": 0, "too_close_to_tell": 1}, "on_each_pair's_order": {"agree": 1, "disagree": 0}, "mean_difference": -0.03, "mean_absolute_difference_as_percent_of_the_mean_size": 12.2, "mean_absolute_difference_in_changes_between_members_as_percent_of_their_mean_size": 8.2}, "optB88-vdW against rev-vdW-DF2": {"on_each_member's_sign": {"agree": 2, "disagree": 0}, "on_each_pair's_order": {"agree": 1, "disagree": 0}, "mean_difference": 0.045, "mean_absolute_difference_as_percent_of_the_mean_size": 18.4, "mean_absolute_difference_in_changes_between_members_as_percent_of_their_mean_size": 18.4}, "RPBE against rev-vdW-DF2": {"on_each_member's_sign": {"agree": 2, "disagree": 0}, "on_each_pair's_order": {"agree": 1, "disagree": 0}, "mean_difference": -0.13, "mean_absolute_difference_as_percent_of_the_mean_size": 126.5, "mean_absolute_difference_in_changes_between_members_as_percent_of_their_mean_size": 126.5}}}, {"quantity": "the barrier, as the rise from the reactants to the highest of them, the top and the products, in eV", "methods_and_checks": ["Plane-wave PAW DFT. rev-vdW-DF2 made the structures and vibrations, from starts that learned potentials proposed, and r²SCAN+rVV10, optB88-vdW and RPBE are single points on those structures. optB88-vdW is close kin to rev-vdW-DF2, so their agreement shows little, and RPBE has no dispersion, so it binds large fragments too weakly. A star marks what is adsorbed. Each fragment is alone in its cell on a clean face, where a film that grows is crowded and rough. Energies are electronic, with no zero-point energy unless they say so. Against 15 barriers of small molecules on Ru, Rh, Ir and NiAl, derived from measurements (three are those of functionals that match molecular beams, one of them RPBE), the mean absolute error was 0.41 eV (46% of the mean size) in rev-vdW-DF2, 0.50 (55%) in r²SCAN+rVV10, 0.35 (39%) in optB88-vdW and 0.16 (18%) in RPBE. On average rev-vdW-DF2 put the 7 from the gas 0.56 eV (77%) too low, the 5 splittings on the surface 0.29 eV (31%) too low and the 3 recombinations 0.28 eV (22%) too high. In rev-vdW-DF2, 29 differences between them of over 0.2 eV (0.87 on average) were 58% off, and 86% had the right sign. So rev-vdW-DF2 missed our pass mark (0.2 eV and 25%, with differences under 50% off and 85% right in sign). RPBE met it. Trends between faces are barely tested. No measured case had a halogen, a precursor or a large ligand, or was on Mo or a silicide. In all 26 whole reactions that were checked against tabulated enthalpies (of metal halides, carbonyls and RuO₄), all four methods put the way from the gaseous precursor to the film too far uphill, by a mean 1.6 to 1.9 eV a molecule (47% to 57% of the mean size). Their spread doesn't show this error, and how it's shared among the steps is unknown."], "members": [{"member": "W(110)", "rev-vdW-DF2": 0.69, "r²SCAN+rVV10": 0.73, "optB88-vdW": 0.66, "RPBE": 0.53}, {"member": "tetragonal WSi₂(112)", "note": "Further bonds part past its top. SiH3Cl* is taken as it lands from the gas, with no full bond from its Si to the slab. A form with one may be much lower, and may be the one in which it lands on another face. WOCl3* moves an atom of the slab by 1.48 Å, so it doesn't simply lie on the face as that was cut.", "r²SCAN+rVV10": 1.18, "optB88-vdW": 1.2, "RPBE": 1.39}]}]}